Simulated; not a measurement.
{"formula": "CaY3Mg4", "space_group": "P4/mmm", "property": "Bader charges", "method": {"name": "r²SCAN, with Bader's analysis of the density", "program": "our DFT code", "known_error": "In our tests on over 100 crystals, our DFT code's and VASP's mean charges of an element differed by 0.01 e in the median, and by about 0.3 e at most, in perchlorates, where our DFT code's match a calculation with all the electrons."}, "notes": ["Sites are numbered by element in the order of the structure's list, and are given only where an element's atoms differ by 0.05 e or more.", "A Bader charge is not an oxidation state: in a salt it's usually smaller, and in an alloy it also counts how the atoms share the space.", "Our own script averages the atoms' charges, and gives any maximum of the density on a bond between two like atoms of a non-metal or metalloid to those atoms.", "Electrons between the atoms, as in an electride, count as an atom's unless the density has a maximum there."], "caution": "The crystal's structure or ground state is in some doubt; see the notes after the results.", "structure": {"cell": {"a": 5.437, "c": 7.717}, "sites": [["Ca", "1a", 0, 0, 0], ["Y", "1b", 0, 0, 0.5], ["Y", "1c", 0.5, 0.5, 0], ["Y", "1d", 0.5, 0.5, 0.5], ["Mg", "4i", 0, 0.5, 0.2555]], "relaxed_in": "r²SCAN", "starting_structure": "a calculated one from the Alexandria database"}, "values": {"mean_charges_e": {"Ca": 1.22, "Y": 0.94, "Mg": -1.01}, "charges_of_unlike_sites_e": {"Y1": 0.91, "Y2": 0.89, "Y3": 1.03}, "mean_basin_volumes_Å3": {"Ca": 16.8, "Y": 25.2, "Mg": 34.0}}, "ground_state": {"method": "r²SCAN", "program": "our DFT code", "energy_above_hull_meV_per_atom": 12, "magnetic_order": "ferromagnetic", "kind_of_order_is_decided_in_this_method": false}, "notes_on_the_results": {"notes": ["The remaining notes are on the crystal's structure and ground state.", "The magnetic order is undecided, since a rougher run with opposed spins, which are slight within the atomic spheres, ended near or below parallel spins and wasn't followed up. DFT often gives a metal weak moments that the real one lacks, so this one's may not be real."]}, "run_times": {"this_property": ["Our DFT code, r²SCAN single point with Bader charges (8 atoms, 392 k-points, spin-polarised): 60 s on 4 vCPUs (AMD EPYC)."]}}